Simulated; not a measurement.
{"title": "The residual resistivity of CuAl2 (θ phase) with Al on sites of Cu, 2.9 for each 100 of all its sites, which is 9% of its Cu sites", "composition, at.%": {"Cu": 30.5, "Al": 69.5}, "the perfect crystal": "CuAl2 (θ phase), I4/mcm (140)", "series": ["The residual resistivity of CuAl2 (θ phase) with Al on sites of Cu", "The residual resistivity of CuAl2 (θ phase) with defects, about 3 for each 100 of all the crystal's sites", "The residual resistivity of aluminides with Al on sites of the other element, about 3 for each 100 of all the crystal's sites"], "method": "The Kubo–Greenwood formula, summed by our own script on the levels and velocities of plane-wave PAW DFT in VASP 6.6.1, in r²SCAN, PBEsol and LDA, all on structures that PBEsol relaxed at 400 eV on 2×2×2 k-points. Each method has one self-consistent run on each cell, on 8 other inequivalent k-points, at 400 eV, with a Gaussian smearing of 0.1 eV and the PBE PAW datasets Al and Cu. The runs have no spin, and no moments were tried. A periodic cell conducts perfectly by itself, so each one's conductivity, as a mean over directions, was summed with an added scattering rate η of 0.1 to 0.5 eV (a Lorentzian's half width), and fitted to 1/(ρ + aη) + cη. The result is the cells' mean ρ, and the extrapolation is our own. The atoms are at rest, so it leaves out phonons, as well as grain boundaries, surfaces, spin–orbit coupling and localisation beyond the cell.", "structures found by": "Three supercells of different shapes each had 70 Cu and 140 Al sites. In each, 6 random Cu atoms were replaced by Al. Each cell was shaken and relaxed on the learned potential PET-MAD, and PBEsol then relaxed its atoms and its cell. The disorder is frozen in, and wasn't annealed. We didn't calculate whether the crystal would hold so much, or would hold it in this form, so a real film may instead have other defects, clusters or a second phase.", "our tests": "We compared about 680 of our results with about 3 defects for each 100 sites, in PBEsol, with the dilute limit by another method and program, which they needn't match exactly. In hosts with ample carriers, about 530 defects with no spin gave a median of 0.99 times that limit, with four fifths between 0.78 and 1.22 times, and all between 0.3 and 2.5. Another 70 weak scatterers, whose limit is under 5 µΩ·cm, gave 0.8 to 2.3 times, and 34 that were run with spin 0.2 to 1.9. In semimetals and other hosts with few carriers, 46 gave 0.1 to 3.3 times. That leaves out the cases that we call unresolved and ten whose guests lay in another place, and no larger amount was compared. The functionals share these errors, so their spread is no bound on them.", "lab check": "This method narrowly passed its lab check on crystals. r²SCAN (or PBEsol, for three with moments) was off by a factor of 1.32 on average, where our limit for passing is 1.35, against the measured residual resistivities of 21 crystals with 2 to 26% of vacancies or solutes. It gave 0.6 to 1.3 times the measured value, but 3.5 times for one nitride whose perfect crystal is unstable. It put in the right order all ten pairs that differ only in amount, and whose measured values differ by over 20%. None had interstitials or exchanged atoms, and none was of NiAl, TiN, Ru, Mo, Rh or Ir.", "doubts": ["The perfect crystal should give zero, but gives 0.77 µΩ·cm in r²SCAN, 0.72 µΩ·cm in PBEsol and 0.66 µΩ·cm in LDA, as the fit can take low transitions between a crystal's own bands for scattering. This value may be too high by about as much.", "Some of these results are doubtful; see the notes after them."], "the methods' range, as % of their mean": 16, "each element's rough share of the states at the Fermi level within the atoms' spheres, in r²SCAN, %": {"Cu": 51, "Al": 49}, "the first cell": {"vectors, Å": [[-12.061, -6.041, 4.838], [-6.034, 12.086, -4.84], [-3.012, -9.054, -12.079]], "atoms, Å": [["Al", -18.09, -6.03, -8.44], ["Al", -17.13, -2.05, -9.65], ["Al", -15.93, -7.02, -7.18], ["Al", -15.95, -5.01, -9.69], ["Al", -17.1, -3.86, -7.18], ["Al", -14.07, 0.88, -12.04], ["Al", -13.05, -3.87, -9.71], ["Al", -13.02, -2.05, -12.09], ["Al", -14.11, -0.93, -9.66], ["Al", -5.07, -8.07, -9.68], ["Al", -10.01, -0.96, -12.09], ["Al", -10.01, 0.98, -14.51], ["Al", -11.11, 2.07, -12.09], ["Al", -14.19, -4.99, -7.2], ["Al", -13.01, -10.04, -4.81], ["Al", -13.04, -8.18, -7.18], ["Al", -14.12, -7.01, -4.81], ["Al", -12.07, -6.03, -8.45], ["Al", -11.1, -2.04, -9.65], ["Al", -9.92, -6.91, -7.1], ["Al", -9.93, -5.04, -9.7], ["Al", -11.08, -3.89, -7.19], ["Al", -8.18, 1.02, -12.03], ["Al", -7.0, -3.98, -9.67], ["Al", -7.03, -2.14, -12.03], ["Al", -8.19, -0.97, -9.72], ["Al", -8.05, -5.03, -7.24], ["Al", -13.01, 2.08, -9.68], ["Al", -6.9, -8.05, -7.2], ["Al", -8.08, -7.0, -4.82], ["Al", -5.04, -2.15, -9.71], ["Al", -3.98, -6.98, -7.26], ["Al", -3.97, -5.09, -9.67], ["Al", -5.06, -3.98, -7.25], ["Al", -11.11, -8.11, -4.82], ["Al", -16.03, -0.92, -7.24], ["Al", -16.04, 0.96, -9.67], ["Al", -17.12, 2.06, -7.26], ["Al", -14.1, 0.97, -7.26], ["Al", -13.01, -3.97, -4.81], ["Al", -13.02, -2.02, -7.24], ["Al", -14.1, -0.93, -4.82], ["Al", -11.11, 4.01, -9.66], ["Al", -10.0, -0.95, -7.24], ["Al", -10.01, 1.0, -9.66], ["Al", -11.11, 2.09, -7.24], ["Al", -2.05, -5.09, -7.24], ["Al", -7.02, 2.19, -9.72], ["Al", -19.08, -2.03, -7.25], ["Al", -8.09, 5.11, -9.67], ["Al", -11.11, -2.05, -4.83], ["Al", -10.0, -7.01, -2.42], ["Al", -10.01, -5.08, -4.81], ["Al", -11.1, -3.99, -2.43], ["Al", -8.18, 1.02, -7.21], ["Al", -6.99, -3.97, -4.81], ["Al", -7.02, -2.13, -7.21], ["Al", -8.1, -0.95, -4.84], ["Al", -6.04, 0.02, -8.48], ["Al", -17.11, -2.03, -4.81], ["Al", -3.9, -1.01, -7.22], ["Al", -15.94, -5.02, -4.85], ["Al", -5.04, 2.17, -7.2], ["Al", -5.08, -2.06, -4.85], ["Al", -10.02, 5.1, -7.24], ["Al", -3.98, -5.09, -4.82], ["Al", -5.09, -3.98, -2.4], ["Al", -14.12, -5.08, -2.41], ["Al", -19.05, 2.06, -4.83], ["Al", -13.01, -8.12, -2.41], ["Al", -2.14, -1.02, -4.87], ["Al", -17.08, 3.89, -4.88], ["Al", -16.02, -0.93, -2.4], ["Al", -16.03, 0.97, -4.83], ["Al", -17.11, 2.06, -2.41], ["Al", -8.1, -5.08, -2.41], ["Al", -13.01, 2.06, -4.84], ["Al", -13.03, 3.99, -7.26], ["Al", -14.11, 5.06, -4.83], ["Al", -3.01, 3.02, -3.63], ["Al", -14.09, 0.97, -2.42], ["Al", -12.92, -3.91, -0.14], ["Al", -12.99, -2.04, -2.43], ["Al", -14.07, -0.87, -0.06], ["Al", -11.11, 3.99, -4.83], ["Al", -9.98, -0.94, -2.44], ["Al", -10.0, 0.98, -4.83], ["Al", -11.09, 2.08, -2.42], ["Al", -8.1, 7.0, -7.26], ["Al", -7.0, 2.06, -4.84], ["Al", -7.01, 4.01, -7.26], ["Al", -8.1, 5.09, -4.84], ["Al", -12.07, -6.06, 1.21], ["Al", -11.06, -2.03, -0.02], ["Al", -15.95, 5.03, -2.37], ["Al", -9.92, -5.06, -0.06], ["Al", -11.06, -3.92, 2.45], ["Al", -8.08, 0.98, -2.41], ["Al", -6.99, -3.99, -0.01], ["Al", -7.0, -2.05, -2.42], ["Al", -8.08, -0.96, -0.01], ["Al", -5.17, 4.02, -4.88], ["Al", -4.03, -1.02, -2.42], ["Al", -4.02, 0.88, -4.89], ["Al", -5.16, 2.01, -2.38], ["Al", -2.15, 0.86, -2.29], ["Al", -7.0, 8.1, -4.84], ["Al", -7.04, 9.92, -7.21], ["Al", -2.07, -0.98, 0.0], ["Al", -14.12, 7.0, -2.42], ["Al", -13.01, 2.07, 0.0], ["Al", -13.02, 3.98, -2.4], ["Al", -17.14, -3.98, -12.07], ["Al", -5.08, -2.07, 0.02], ["Al", -10.01, 5.08, -2.41], ["Al", -10.02, 6.99, -4.83], ["Al", -11.1, 8.09, -2.42], ["Al", -14.12, -5.06, -12.08], ["Al", -13.04, -10.06, -9.66], ["Al", -9.99, 0.97, -0.02], ["Al", -14.2, -7.03, -9.72], ["Al", -8.1, 6.99, -2.42], ["Al", -6.98, 2.07, 0.0], ["Al", -7.01, 3.98, -2.41], ["Al", -11.12, -3.97, -12.07], ["Al", -17.14, 3.97, 0.0], ["Al", -4.03, 5.16, -2.38], ["Al", -16.05, 0.96, 0.01], ["Al", -8.18, -0.98, -14.55], ["Al", -11.18, -8.17, -9.8], ["Al", -16.04, -0.95, -12.08], ["Al", -10.03, -11.2, -9.71], ["Al", -11.17, -10.07, -7.19], ["Al", -9.04, -9.05, -8.45], ["Al", -8.09, -5.08, -12.1], ["Al", -6.89, -10.05, -9.71], ["Al", -3.97, 0.95, 0.0], ["Al", -8.03, -6.92, -9.72], ["Al", -17.09, -8.18, -9.71], ["Al", -3.96, -6.99, -12.1], ["Al", -12.94, -2.03, 2.46], ["Al", -5.06, -3.97, -12.09], ["Al", -14.11, -11.13, -7.23], ["Al", -19.09, -3.89, -9.71], ["Al", -19.06, -2.07, -12.09], ["Al", -20.15, -0.95, -9.68], ["Cu", -6.03, 0.01, -10.88], ["Cu", -15.09, -2.98, -10.89], ["Cu", -15.08, -2.96, -8.45], ["Cu", -12.05, -0.01, -13.29], ["Cu", -12.03, 0.01, -10.87], ["Cu", -15.07, -9.09, -6.02], ["Cu", -15.06, -9.08, -3.61], ["Cu", -12.08, -6.03, -6.05], ["Cu", -9.07, -3.02, -10.88], ["Cu", -9.05, -3.01, -8.45], ["Cu", -9.04, -9.07, -6.06], ["Cu", -15.07, 3.02, -8.47], ["Cu", -6.02, -6.01, -8.46], ["Cu", -6.02, -6.01, -6.03], ["Cu", -18.09, 0.01, -8.45], ["Cu", -18.09, 0.01, -6.04], ["Cu", -15.05, -2.95, -6.02], ["Cu", -15.05, -2.99, -3.6], ["Cu", -12.05, 0.02, -8.46], ["Cu", -12.05, 0.02, -6.05], ["Cu", -9.08, 3.07, -10.88], ["Cu", -9.06, 3.06, -8.46], ["Cu", -12.07, -6.05, -3.62], ["Cu", -12.05, -6.07, -1.19], ["Cu", -9.05, -3.01, -6.02], ["Cu", -9.05, -3.02, -3.62], ["Cu", -6.06, 0.0, -6.09], ["Cu", -6.04, -6.03, -3.61], ["Cu", -12.07, 6.04, -6.04], ["Cu", -3.01, -3.06, -6.04], ["Cu", -3.04, -3.05, -3.62], ["Cu", -6.03, 6.06, -8.47], ["Cu", -6.04, 6.06, -6.06], ["Cu", -15.05, 3.01, -6.06], ["Cu", -15.05, 3.0, -3.62], ["Cu", -15.06, -3.0, -1.18], ["Cu", -12.04, 0.01, -3.64], ["Cu", -12.02, 0.02, -1.24], ["Cu", -9.06, 3.06, -6.03], ["Cu", -9.05, 3.03, -3.62], ["Cu", -12.05, -6.06, 3.6], ["Cu", -9.03, -3.0, -1.22], ["Cu", -9.05, -3.03, 1.2], ["Cu", -6.05, -0.01, -3.64], ["Cu", -6.04, -0.02, -1.2], ["Cu", -9.08, 9.04, -6.04], ["Cu", -9.05, 9.04, -3.63], ["Cu", -15.06, 2.99, -1.18], ["Cu", -18.09, -6.04, -10.83], ["Cu", -12.07, 6.04, -3.63], ["Cu", -12.07, 6.04, -1.22], ["Cu", -12.03, -0.02, 1.18], ["Cu", -15.06, -9.06, -8.45], ["Cu", -9.05, 3.03, -1.2], ["Cu", -12.06, -6.02, -10.85], ["Cu", -6.06, 6.03, -3.64], ["Cu", -9.08, -3.02, -13.29], ["Cu", -12.05, -12.1, -8.44], ["Cu", -12.06, -12.11, -6.02], ["Cu", -9.02, -9.06, -10.85], ["Cu", -3.02, 3.03, -1.24], ["Cu", -6.0, -6.02, -10.89], ["Cu", -9.07, 3.03, -15.73], ["Cu", -9.07, 3.04, -13.31]]}, "notes_on_the_results": {"doubts": ["In r²SCAN, PBEsol and LDA a higher range of η moves the value by over 20%."]}, "run_times": ["relaxations with the learned potential PET-MAD, and not DFT, 4 runs (210 atoms): 33 to 43 s each on 4 vCPUs (AMD EPYC).", "PBEsol relaxation, in VASP, 4 runs (210 atoms): 405 to 2,266 s each on 32 vCPUs (AMD EPYC, Intel Xeon).", "r²SCAN single point with optical matrix elements, in VASP, 6 runs (210 atoms): 1,344 to 3,222 s each on 32 vCPUs (AMD EPYC, Intel Xeon).", "PBEsol single point with optical matrix elements, in VASP, 6 runs (210 atoms): 1,235 to 1,722 s each on 32 vCPUs (AMD EPYC, Intel Xeon).", "LDA single point with optical matrix elements, in VASP, 6 runs (210 atoms): 879 to 1,854 s each on 32 vCPUs (AMD EPYC, Intel Xeon)."]}